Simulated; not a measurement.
{"property": "how strain changes a hop's barrier", "host": "rutile GeO2", "formula": "GeO2", "defect": "an interstitial Fe", "symbol": "Fe_i", "method": "Plane-wave PAW DFT, in a supercell of 144 sites with one k-point away from Γ, Gaussian smearing of 0.01 eV and no symmetry, at 0 K and without vibrations, dispersion or spin–orbit coupling. The starts are the lowest form and the highest saddle of the lowest path for long-range travel that a search with elastic bands had found in r²SCAN, without strain and with an older build. r²SCAN relaxed the atoms to 0.005 eV/Å without strain, and to 0.01 at each strain of the series. The saddle, to twice those forces, came from a minimum-mode search that tested its curvature and order once but not its ends, and was mostly followed by relaxations across that mode and our own Newton steps along it. HSE06 and PBEsol each moved the atoms again, without strain. Each method has its own lattice and elastic constants, and its cutoff's middle is 570 eV in r²SCAN, 510 eV in HSE06 and 510 eV in PBEsol. Each relaxed cell was searched for lower electronic states, with an open shell's net spin held. A strained one starts from the unstrained structure and magnetic order, so another form may come lower under strain. Dipoles come from the stress less the perfect supercell's, averaged over the defect's own symmetry. Charged formation energies have Kumagai and Oba's correction, with r²SCAN's static permittivity and its slope in the strain. Their dipoles take the band edge's own slope, in place of the program's estimated offset. A barrier is a plain difference of energies.", "known_error": "This kind missed its check against measurements. The main methods missed five measured migration volumes, all small, by 93% of their mean size on average. Only one was in a host with a gap, germanium, where r²SCAN has the right sign but over twice the size. No saddle's anisotropy was checked. A migration volume can depend on the supercell's size, mostly in oxides and Ge. In r²SCAN a larger supercell changed 13 of 77 migration volumes by over 10% and 0.5 Å³, with a median of 19% among those. Ten of them were among the 32 in oxides, and two among the five in Ge.", "definitions": "Strain and stress are positive in tension. The conventional cell's a lies along x and its b in the plane of x and y, and tensors are listed as xx, yy, zz, yz, xz and xy. The elastic dipole is minus the formation energy's slope in the strain, with the atoms' chemical potentials fixed. The relaxation volume is that energy's slope in the pressure, where 1 Å³ is 6.24 meV/GPa. It's the crystal's change of volume at a fixed number of sites. An atom's listed neighbours are only its nearest, and may leave out bonds that are over about a tenth longer. A charged defect's values depend on where its electrons go, and have the Fermi level tied to the valence band's top unless they name the conduction band. Where a strain splits either edge, dipoles and slopes take its mean. The barrier is the saddle's energy over the lowest form's, which needn't lie beside it, and leaves out the defect's formation. The migration dipole is the saddle's less the mean over the lowest form's orientations, and a positive migration volume means that pressure raises the barrier. Under biaxial strain the crystal is a film on the named plane with a free face, and under uniaxial stress a bar along the named direction with free sides, both by linear elasticity. Slopes are for the printed orientation under each equivalent plane or direction. The series takes at each sign the one that lowers the energy most, as if the defect could turn, and does so for the form and the saddle separately, so it gives the easiest copy of this hop, which needn't be enough for long-range travel. The barrier's slopes hold only while a strain splits the lowest form's orientations by less than kT.", "notes": ["By the search, a change of spin on the way could lower the barrier.", "This charge needn't be the stable one at a given Fermi level.", "Without strain, one such path runs only along one line, or any equivalent one, and the search found none as low that spreads further.", "All the methods share a supercell and k-point that needn't have the host's symmetry. Where an unpaired electron has nearly equal orbitals to choose from, that can pick one or turn the dipole.", "In r²SCAN the search for lower electronic states lowered the lowest form by 0.08 eV, and the values are for that lower state.", "In r²SCAN the search for lower electronic states lowered the saddle by 2.02 eV, and the values are for that lower state."], "host_crystal": {"space_group": "P4_2/mnm", "a_b_c_Å": {"r²SCAN": [4.412, 4.412, 2.87], "HSE06": [4.408, 4.408, 2.861], "PBEsol": [4.428, 4.428, 2.884]}, "volume_per_atom_Å3": {"r²SCAN": 9.31, "HSE06": 9.27, "PBEsol": 9.42}, "bulk_modulus_GPa": {"r²SCAN": 241, "HSE06": 244, "PBEsol": 220}, "elastic_constants_in_r²SCAN_GPa": {"C11": 324, "C12": 181, "C13": 177, "C33": 581, "C44": 157, "C66": 259}, "band_gap_eV": {"r²SCAN": 2.5, "HSE06": 3.85, "PBEsol": 1.58}, "gap_under_pressure_meV_per_GPa": {"r²SCAN": 51.4, "HSE06": 52.8, "PBEsol": 51.4}}, "lowest_form": {"charge": 2, "net_spin_μB": 0, "structure_in_r²SCAN": {"point_group_within_0.1_Å": "2/m", "in_words": "One Fe lies between the sites, with 2 O at 1.85 Å, 4 O at 2.02 Å and 2 Ge at 2.44 Å.", "nearest_atoms_Å": ["Fe 0.00 0.00 0.00", "O 0.94 1.59 0.00", "O -0.95 -1.59 0.00", "O -1.26 0.81 1.35", "O 1.26 -0.82 -1.35", "O -1.26 0.81 -1.35", "O 1.26 -0.82 1.35", "Ge -2.44 0.04 0.00", "Ge 2.44 -0.04 0.00"]}, "Bader_charges_and_volumes_in_r²SCAN": "Fe +1.22 e and 7.4 Å³; the perfect host's Ge +2.61 e and 5.9 Å³; the perfect host's O -1.31 e and 11.0 Å³", "elastic_dipole_eV": {"r²SCAN": [14.2, 32.3, 9.6, 0.0, 0.0, 1.6], "HSE06": [15.2, 31.5, 7.9, 0.0, 0.0, 2.1], "PBEsol": [10.1, 30.4, 10.3, 0.0, 0.0, 1.4]}, "relaxation_volume_Å3": {"r²SCAN": 14.0, "HSE06": 13.8, "PBEsol": 13.7}, "relaxation_volume_with_the_Fermi_level_at_the_conduction_band_Å3": {"r²SCAN": 30.5, "HSE06": 30.8, "PBEsol": 30.2}}, "saddle": {"charge": 2, "net_spin_μB": 4, "structure_in_r²SCAN": {"point_group_within_0.04_Å": "-4", "in_words": "One Fe lies between the sites, with 4 O at 1.92 Å and 4 Ge at 2.57 Å. The largest moments, in μB, are 3.42 on Fe.", "nearest_atoms_Å": ["Fe 0.00 0.00 0.00", "O 1.50 -0.96 -0.73", "O 0.96 1.50 0.72", "O -1.50 0.95 -0.73", "O -0.96 -1.50 0.72", "Ge 0.03 2.46 -0.74", "Ge -0.03 -2.46 -0.74", "Ge 2.46 -0.03 0.74", "Ge -2.46 0.03 0.74"]}, "Bader_charges_and_volumes_in_r²SCAN": "Fe +1.41 e and 7.7 Å³", "elastic_dipole_eV": {"r²SCAN": [28.3, 28.3, 11.1, 0.0, 0.0, 0.0], "HSE06": [30.1, 30.1, 10.3, 0.0, 0.0, 0.0], "PBEsol": [24.7, 24.7, 11.1, 0.0, 0.0, 0.0]}, "relaxation_volume_Å3": {"r²SCAN": 17.0, "HSE06": 17.9, "PBEsol": 16.5}, "relaxation_volume_with_the_Fermi_level_at_the_conduction_band_Å3": {"r²SCAN": 33.5, "HSE06": 34.8, "PBEsol": 33.0}}, "hop": {"largest_moves_between_its_ends": "Fe by (0.0, 0.0, -1.4) Å", "barrier_eV": {"r²SCAN": 0.66, "HSE06": 0.21, "PBEsol": 1.02}, "migration_dipole_eV": {"r²SCAN": [5.1, 5.1, 1.4, 0.0, 0.0, 0.0], "HSE06": [6.8, 6.8, 2.3, 0.0, 0.0, 0.0], "PBEsol": [4.4, 4.4, 0.8, 0.0, 0.0, 0.0]}, "migration_volume_Å3": {"r²SCAN": 3.0, "HSE06": 4.0, "PBEsol": 2.8}, "slopes_of_the_barrier": {"meV_per_%_of_biaxial_strain": {"(0 0 1)": {"r²SCAN": -92, "HSE06": -121, "PBEsol": -83}}, "meV_per_%_of_strain_under_uniaxial_stress": {"[1 0 0], [0 1 0]": {"r²SCAN": -24, "HSE06": -33, "PBEsol": -21}}}, "classical_rates_with_an_assumed_prefactor_of_1e13_per_s": {"at_400_°C": {"log10_of_hops_per_s": {"r²SCAN": 8.1, "HSE06": 11.4, "PBEsol": 5.3}, "factor_at_1_GPa_of_pressure": {"r²SCAN": 0.73, "HSE06": 0.65, "PBEsol": 0.74}, "range_of_the_methods_in_decades": 6.1}}}, "agreement_of_the_methods": "Each of the defect's volumes and slopes has 3 methods. Of the 7 that aren't close to zero, they agree on every sign, and their range is a median 8% of the largest size.", "series_in_r²SCAN": {"hydrostatic_pressure": {"volume_change_%": [-1.5, 0.0, 1.5], "pressure_GPa": [3.79, 0.0, -3.44], "lowest_form": {"mean_distance_from_Fe_to_its_6_nearest_O_Å": [1.957, 1.965, 1.973]}, "saddle": {"mean_distance_from_Fe_to_its_4_nearest_O_Å": [1.917, 1.923, 1.93]}, "barrier_eV": [0.726, 0.659, 0.59]}, "biaxial_strain_on_(0 0 1)": {"strain_%": [-2.0, -1.0, 0.0, 1.0, 2.0], "stress_GPa": [-8.91, -4.21, 0.0, 3.72, 6.98], "volume_change_per_unit_strain": 1.39, "lowest_form": {"mean_distance_from_Fe_to_its_6_nearest_O_Å": [1.95, 1.957, 1.965, 1.974, 1.984]}, "saddle": {"mean_distance_from_Fe_to_its_4_nearest_O_Å": [1.905, 1.913, 1.923, 1.934, 1.946]}, "barrier_eV": [0.801, 0.739, 0.659, 0.554, 0.429]}, "uniaxial_stress_along_[1 0 0]_unless_another_is_named": {"strain_%": [-1.0, 0.0, 1.0], "stress_GPa": [-2.09, 0.0, 2.06], "volume_change_per_unit_strain": 0.37, "lowest_form": {"direction": ["[1 0 0]", null, "[0 1 0]"], "mean_distance_from_Fe_to_its_6_nearest_O_Å": [1.959, 1.965, 1.964]}, "saddle": {"mean_distance_from_Fe_to_its_4_nearest_O_Å": [1.921, 1.923, 1.928]}, "barrier_eV": [0.826, 0.659, 0.776]}}, "run_times": ["r²SCAN relaxation and search for lower states of the perfect supercell, in the DFT code (144 atoms): 155 s on 8 vCPUs (Intel Xeon).", "r²SCAN relaxation and search for lower states, in the DFT code (145 atoms): 1,234 s on 8 vCPUs (AMD EPYC 9755).", "r²SCAN relaxations and searches for lower states under strain of the perfect supercell, in the DFT code, 4 runs (144 atoms): 183 to 333 s each on 8 vCPUs (AMD EPYC).", "r²SCAN relaxations and searches for lower states under strain, in the DFT code (145 atoms): 9,859 s on 8 vCPUs (AMD EPYC 9755).", "r²SCAN saddle search and search for lower states, in the DFT code (145 atoms): 4,433 s on 8 vCPUs (AMD EPYC 9755).", "r²SCAN saddle searches and searches for lower states under strain, in the DFT code (145 atoms): 6,294 s on 8 vCPUs (AMD EPYC 9755).", "HSE06 relaxation and search for lower states of the perfect supercell, in the DFT code (144 atoms): 21 s on one H200.", "HSE06 relaxation and search for lower states, in the DFT code (145 atoms): 145 s on one H100.", "HSE06 saddle search and search for lower states, in the DFT code (145 atoms): 31 s on one H100.", "PBEsol relaxation and search for lower states of the perfect supercell, in the DFT code (144 atoms): 51 s on 8 vCPUs (AMD EPYC).", "PBEsol relaxation and search for lower states, in the DFT code (145 atoms): 462 s on 8 vCPUs (AMD EPYC 9755).", "PBEsol saddle search and search for lower states, in the DFT code (145 atoms): 134 s on 8 vCPUs (AMD EPYC 9755)."]}